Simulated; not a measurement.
{"series": "Crystals of M(C8H17N2)3 (C8H17N2 is CC[N-]C(C)=NC(C)(C)C)", "what_changes": "the metal M, or the crystal's form", "about": "These values are gathered from the members' own records, and the series may have further members that aren't given here. A pair of members is compared in the methods that have both. The methods disagree on it if two put it in opposite orders, each by more than any stated margin, and it's otherwise too close to tell if one is within that margin. Signs are counted likewise. A percentage is null where the mean size is within the margin. Agreement between methods doesn't show that they're right.", "quantities": [{"quantity": "the static energy of sublimation, in kJ/mol", "methods_and_checks": ["Plane-wave PAW DFT in VASP 6.6.1, at 520 eV, without spin–orbit coupling. rev-vdW-DF2 relaxed the crystal, with its cell and in its starting symmetry unless a mode at Γ proved clearly unstable, and the free molecule. r²SCAN-D4, r²SCAN+rVV10 and, in all but the dearest crystals, PBE0-D4 are single points on those structures. The compound is taken to stay this crystal and to evaporate whole: melting, other crystal forms, the loss of a ligand and decomposition weren't calculated, so a value doesn't show that it can be sublimed. In a check against measurements, rev-vdW-DF2 met our marks for enthalpies and temperatures, but missed our mark for changes between like compounds. They're mostly halides, carbonyls, cyclopentadienyls and β-diketonates, with no amide or alkoxide. Some vibrations, single points and gases' shapes were redone after its first scores. On 69 measured crystals the enthalpy's mean error was 13% in rev-vdW-DF2, 13% in r²SCAN-D4, 19% in r²SCAN+rVV10 and 11% in PBE0-D4, with biases of +8%, +3%, +17% and +3%. Part of that is the measurements', as two of one compound differ by 13% on average, in the 39 that have several. In rev-vdW-DF2 the change between 92 like pairs was off by 14 kJ/mol (81% of its mean size), with the right sign in 40 of the 53 changes of 10 kJ/mol or more. On 29, the kelvins at which a measured pressure is reached were off by 8%, 12%, 8% and 12%, in that order of methods, and the pressures by a mean 1.0, 1.6, 1.0 and 1.7 powers of ten. For the 16 metal-organics, hypothetical packings included, log10 of the calculated pressure over the measured one averaged +1.2, +1.9, +0.1 and +2.4, and 9 M(acac)3's entropies of sublimation were 12 to 20% too high, which r²SCAN+rVV10's high enthalpies offset. Hypothetical packings were off by 24% in 25 enthalpies and 15% in 6 temperatures, in rev-vdW-DF2. The worst temperature, ZrBr4's, was off by -44%."], "members": [{"member": "Sc(C8H17N2)3 in P2_1/c, hypothetical, packed as its analogue in COD 4331683", "rev-vdW-DF2": 140.2, "r²SCAN-D4": 125.5, "r²SCAN+rVV10": 150.4, "PBE0-D4": 111.3}, {"member": "Y(C8H17N2)3 in P2_1/c, hypothetical, packed as its analogue in COD 4331683", "rev-vdW-DF2": 154.0, "r²SCAN-D4": 135.5, "r²SCAN+rVV10": 160.9, "PBE0-D4": 123.3}, {"member": "La(C8H17N2)3 in P2_1/c, hypothetical, packed as its analogue in COD 4331683", "rev-vdW-DF2": 157.1, "r²SCAN-D4": 138.8, "r²SCAN+rVV10": 162.9, "PBE0-D4": 128.5}, {"member": "Gd(C8H17N2)3 in P2_1/c, COD 4331683", "rev-vdW-DF2": 155.2, "r²SCAN-D4": 136.6, "r²SCAN+rVV10": 161.9, "PBE0-D4": 124.7}, {"member": "Lu(C8H17N2)3 in P2_1/c, hypothetical, packed as its analogue in COD 4331683", "rev-vdW-DF2": 149.4, "r²SCAN-D4": 131.6, "r²SCAN+rVV10": 158.0, "PBE0-D4": 118.3}], "agreement": {"margin": 2.0, "all methods": {"on_each_member's_sign": {"agree": 5, "disagree": 0}, "on_each_pair's_order": {"agree": 7, "disagree": 0, "too_close_to_tell": 3}}, "r²SCAN-D4 against rev-vdW-DF2": {"on_each_member's_sign": {"agree": 5, "disagree": 0}, "on_each_pair's_order": {"agree": 8, "disagree": 0, "too_close_to_tell": 2}, "mean_difference": -17.6, "mean_absolute_difference_as_percent_of_the_mean_size": 11.6, "mean_absolute_difference_in_changes_between_members_as_percent_of_their_mean_size": 21.5}, "r²SCAN+rVV10 against rev-vdW-DF2": {"on_each_member's_sign": {"agree": 5, "disagree": 0}, "on_each_pair's_order": {"agree": 7, "disagree": 0, "too_close_to_tell": 3}, "mean_difference": 7.64, "mean_absolute_difference_as_percent_of_the_mean_size": 5.1, "mean_absolute_difference_in_changes_between_members_as_percent_of_their_mean_size": 27.0}, "PBE0-D4 against rev-vdW-DF2": {"on_each_member's_sign": {"agree": 5, "disagree": 0}, "on_each_pair's_order": {"agree": 8, "disagree": 0, "too_close_to_tell": 2}, "mean_difference": -30.0, "mean_absolute_difference_as_percent_of_the_mean_size": 19.8, "mean_absolute_difference_in_changes_between_members_as_percent_of_their_mean_size": 17.2}}}]}